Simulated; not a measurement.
{"formula": "LuNiSb", "space_group": "F-43m", "property": "Seebeck coefficient against doping and temperature", "of": {"carriers": "electrons"}, "method": {"name": "Boltzmann equation at a constant relaxation time, on r²SCAN's bands with spin–orbit coupling", "program": "The DFT code and BoltzTraP2 26.3.1", "known_error": "In our tests on 18 doped crystals with gaps under 1 eV in r²SCAN, it missed 76 measured coefficients by 24 μV/K in the median, and nine in ten by under 100."}, "notes": ["BoltzTraP2 interpolated the bands from 207 k-points that symmetry leaves distinct, and misses further points near the edges by about 2 meV.", "In an intermetallic compound of a transition metal, HSE06 can make the gap far too wide.", "The undoped values hang on the gap, and the coefficient above all on the assumption that electrons and holes have the same relaxation time.", "Each mass is that of one parabolic band with as many electrons and the same conductivity or Seebeck coefficient. Those are of the electrons alone, and count the undoped crystal's own among them.", "While one sign of carrier conducts, the coefficient depends on how the relaxation time changes with energy, and not on its length. The second set of values has scattering in proportion to the density of states, which in doped crystals missed measurements by more, nearly always falling short, and sometimes had the wrong sign.", "Doping only moves the Fermi level in the static crystal's bands, which is crude at 10²¹ per cm³. Phonon drag and polarons are left out, and whether the crystal can be so doped or so heated isn't calculated."], "caution": "Some of these results are doubtful; see the notes after them.", "values": {"net_doping_per_cm3": [1e+18, 1e+19, 1e+20, 1e+21], "seebeck_coefficient_microvolt_per_K": {"300 K": [-553, -406, -212, -59], "600 K": [38, -178, -280, -107], "900 K": [30, -11, -237, -143]}, "seebeck_coefficient_with_scattering_by_density_of_states_microvolt_per_K": {"300 K": [-379, -374, -186, -46], "600 K": [225, 87, -237, -87], "900 K": [156, 138, -94, -117]}, "conductivity_over_relaxation_time_1e18_per_ohm_m_s": {"300 K": [0.047, 0.45, 4.5, 47], "600 K": [0.82, 0.88, 4.6, 47], "900 K": [3.7, 3.6, 5.7, 47]}, "undoped_seebeck_coefficient_microvolt_per_K": {"300 K": 130, "600 K": 64, "900 K": 34}, "undoped_seebeck_coefficient_with_scattering_by_density_of_states_microvolt_per_K": {"300 K": 439, "600 K": 234, "900 K": 157}, "undoped_conductivity_over_relaxation_time_1e18_per_ohm_m_s": {"300 K": 0.018, "600 K": 0.83, "900 K": 3.7}, "undoped_carriers_of_each_sign_per_cm3": {"300 K": 1.4e+17, "600 K": 6.7e+18, "900 K": 3.1e+19}, "fermi_level_above_the_conduction_band_bottom_eV": {"300 K": [-0.12, -0.06, 0.01, 0.16], "600 K": [-0.18, -0.15, -0.04, 0.15], "900 K": [-0.2, -0.19, -0.1, 0.13]}, "conductivity_mass_in_electron_masses": {"300 K": [0.63, 0.63, 0.63, 0.6], "600 K": [0.62, 0.62, 0.61, 0.6], "900 K": [0.61, 0.61, 0.61, 0.61]}, "seebeck_mass_in_electron_masses": {"300 K": [2.4, 2.4, 2.3, 2.0], "600 K": [2.1, 2.1, 2.1, 2.0], "900 K": [2.0, 2.0, 2.0, 1.9]}, "highest_power_factor_over_relaxation_time_1e10_W_per_m_K2_s": {"300 K": 23, "600 K": 56, "900 K": 95}, "doping_at_that_power_factor_per_cm3": {"300 K": 2e+20, "600 K": 6e+20, "900 K": 1e+21}, "seebeck_coefficient_at_that_power_factor_microvolt_per_K": {"300 K": -143, "600 K": -144, "900 K": -143}, "gap_of_these_bands_eV": 0.3}, "structure": {"cell": {"a": 6.225}, "sites": [["Lu", "4a", 0, 0, 0], ["Ni", "4c", 0.25, 0.25, 0.25], ["Sb", "4b", 0.5, 0.5, 0.5]], "relaxed_in": "r²SCAN", "starting_structure": "a measured one from the Crystallography Open Database"}, "ground_state": {"method": "r²SCAN", "program": "dft", "energy_above_hull_meV_per_atom": 0, "magnetic_order": "none"}, "notes_on_the_results": {"notes": ["The undoped crystal's own electrons and holes change the coefficient by 10 μV/K or more up to 10¹⁸ per cm³ at 300 K, up to 10¹⁹ at 600 K and up to 10²⁰ at 900 K, and the second set's often at heavier doping and lower temperature too. Those values, of which some even have their sign reversed, hang on the gap, and on giving electrons and holes the same relaxation time. HSE06 gives these bands a gap of 0.31 eV.", "The bands have a gap of 0.30 eV, against a gap of 0.31 eV without spin–orbit coupling.", "Within 0.3 eV of their bottom, the conduction bands have minima at X (3 valleys). Valleys with a barrier of under 15 meV between them count as one.", "The highest power factor is sought among the dopings of 10¹⁷ to 10²¹ per cm³ that give the coefficient the carriers' own sign, and leave the Fermi level within 0.5 eV of the gap. At 900 K it is still rising at one of those limits.", "The remaining notes are on the crystal's structure and ground state.", "Without spin–orbit coupling, a narrow gap in r²SCAN of a compound of Sb, Te, Hg or Tl can be too wide as well as too narrow."]}, "run_times": {"this_property": ["r²SCAN+SOC single point with band energies, 4 runs (3 atoms, 7×7×7 k-mesh): from 11 s (bands at 35 k-points) to 18 s (bands at 91 k-points) on 4 vCPUs (AMD EPYC), summing to 56 s.", "BoltzTraP2, band interpolation and Boltzmann transport (3 atoms, 10 bands, 207 irreducible k-points): 21 s on 4 vCPUs (Intel Xeon).", "BoltzTraP2, band interpolation and search for valleys (3 atoms, 10 bands, 207 irreducible k-points): 33 s on 4 vCPUs (Intel Xeon).", "Together these used 7.3 vCPU-minutes."]}}